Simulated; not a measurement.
{"formula": "ZrCoBi", "space_group": "F-43m", "property": "point defect", "of": {"defect": "Te on Bi's site"}, "method": {"name": "HSE06 supercell at one k-point, with the atoms held where r²SCAN left them after a search in PBEsol, and corrected for its size", "program": "VASP 6.6.1, with our DFT code for the band gap and the permittivities, and pydefect 0.10.1 for the correction", "known_error": "Twenty donors' levels were 0.13 eV from measured ones on average, but the eight deeper than 0.1 eV were 0.3 off and the worst 1.2."}, "notes": ["Charges from +1 to −1 were calculated, in a supercell of 48 atoms whose images lie 10.7 Å apart. There, at one mean-value k-point, away from Γ, VASP relaxed eight defect structures with PBEsol, and then, with r²SCAN, the best at each charge that the defect held. A relaxation stops, often at its first step in the second functional, once it is predicted to gain under 4 meV more in the first or 8 meV in the second, and that gain is counted. One that runs out of steps may have up to 50 meV left. The size correction (after Kumagai and Oba) uses a static permittivity of 28.", "Only the nearest neighbours are listed, so longer bonds may be left out.", "A shallow level's depth isn't the hybrid's own, since the model takes its mass and permittivity from the study in r²SCAN. HSE06 may make the gap of a non-magnetic compound of Co far too wide, as it does pyrite's by over 1 eV, so levels may lie nearer one edge or both than is given."], "caution": "Some of these results are doubtful; see the notes after them.", "structure": {"cell": {"a": 6.184}, "sites": [["Zr", "4a", 0, 0, 0], ["Co", "4c", 0.25, 0.25, 0.25], ["Bi", "4b", 0.5, 0.5, 0.5]], "relaxed_in": "r²SCAN", "starting_structure": "a calculated one from the Materials Project"}, "values": {"host_band_gap_eV": 1.31, "stable_charges": [1, 0], "further_charges_may_be_stable": true, "transition_levels": [{"charges": "+1/0", "above_valence_band_eV": 1.29, "below_conduction_band_eV": 0.03, "kind": "shallow donor"}]}, "ground_state": {"method": "r²SCAN", "program": "our DFT code", "energy_above_hull_meV_per_atom": 0, "magnetic_order": "none"}, "notes_on_the_results": {"notes": ["VASP then ran HSE06 on two of the defect's structures and on the perfect cell, with the atoms held. Those are the states that were stable in r²SCAN or might become so, and the hybrid hasn't tested any other charge. The valence-band top is the perfect cell's highest level, moved by r²SCAN's step from its k-point to the true top, and the gap of 1.3 eV is HSE06's by our DFT code. These values leave out spin–orbit coupling, which narrows the ground state's gap by 0.03 eV.", "As the Fermi level rises through the gap, the defect's charge goes from +1 to 0. (+1/0) is shallow: no deeper state of its electron was found, and a hydrogen-like model with a calculated band mass of 1.5 free-electron masses binds it by roughly 0.026 eV. No negative state was found to be stable in the gap.", "Counting from the valence-band top, the study from r²SCAN's energies, in the same gap, has (+1/0) shallow, about 0.026 eV from the conduction-band bottom by a hydrogen-like model.", "At a charge of +1, it has 4 Co at 2.59 Å and 6 Zr at 3.09 Å, where Bi had 4 Co at 2.68 Å and 6 Zr at 3.09 Å.", "In HSE06 some of the charge is in a band at a charge of 0, so that state is left out.", "This method can miss carriers that trap themselves on low-spin Co in its oxides, so it may miss one on Co here, and a shallow level may in truth be deep. At a charge of −1 the extra electrons spread widely from each of the search's usual starting structures that settled in PBEsol, whose conduction band lies too low. So four distorted starting structures were relaxed again at a k-point where that band lies 0.31 eV higher. None gave a settled structure with those electrons localised in the gap. A DX centre isn't ruled out.", "These further numbers aren't settled. A state at a charge of 0 isn't counted, since some of the charge is in a band. If it is counted, then by HSE06's own states, at +1 and 0, (+1/0) lies 0.11 eV below the conduction-band bottom. The energy of so spread an electron depends on the cell. At its one k-point, the perfect crystal's lowest empty level lies 0.23 eV above the conduction-band bottom, and the electron gains up to 0.14 eV by exchange with itself.", "The remaining notes are on the crystal's structure and ground state.", "Spin–orbit coupling narrows the gap in r²SCAN little, if at all. In our tests on such compounds of Pb, Bi or Po, that gap was typically 20 to 30% narrower than HSE06's, which may itself be too wide."]}, "run_times": {"this_property": ["Our DFT code, r²SCAN single point (3 atoms, 6×6×6 k-mesh): 4 s on 4 vCPUs (AMD EPYC).", "Our DFT code, HSE06 single point with band energies (3 atoms, 6×6×6 k-mesh, bands at 2 k-points): 18 s on 16 vCPUs (AMD EPYC).", "Our DFT code, r²SCAN single point with band energies (3 atoms, 7×7×7 k-mesh, bands at 4 k-points): 5 s on 4 vCPUs (AMD EPYC).", "Our DFT code, r²SCAN DFPT Γ-point phonons, permittivity and Born charges with their ground state (3 atoms, 6×6×6 k-mesh, further k-points of its own for the field's response): 10 s on 4 vCPUs (AMD EPYC).", "pydefect, finite-size charge corrections, 8 runs: 2 s each on 4 vCPUs, summing to 16 s.", "Its runs, timed or not, include those on the perfect crystal, and the semilocal search for the defect's structures."]}}